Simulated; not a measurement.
{"formula": "InGaN2", "space_group": "I-42d", "property": "elastic stiffness", "method": {"name": "r²SCAN, from the stresses under strains of about 1% with the atoms relaxed, at 0 K", "program": "dft", "known_error": "In our tests of r²SCAN on semiconductors and insulators without moments, the bulk modulus was typically 6% from the measured one (167 crystals), and the shear modulus 4%, mostly too high (57)."}, "notes": ["The constants are the independent ones, in Voigt's notation, with x along a and y in the plane of a and b.", "The first three moduli are a polycrystal's, as Hill's means of Reuss's and Voigt's bounds, and they give the sound speeds and the Debye temperature. The hydrostatic bulk modulus is a single crystal's, in the limit of zero pressure. The minimum conductivity is Cahill's estimate of what vibrations alone would carry in the same solid fully disordered, at high temperature, and isn't the crystal's.", "An elastically stable crystal can still have unstable vibrations."], "structure": {"cell": {"a": 4.771, "c": 9.364}, "sites": [["In", "4a", 0, 0, 0], ["Ga", "4b", 0, 0, 0.5], ["N", "8d", 0.2863, 0.25, 0.125]], "relaxed_in": "r²SCAN", "starting_structure": "a calculated one from the Alexandria database"}, "values": {"bulk_modulus_GPa": 166, "shear_modulus_GPa": 78.8, "young_modulus_GPa": 204, "poisson_ratio": 0.29, "elastically_stable": true, "elastic_constants_GPa": {"C11": 230, "C12": 135, "C13": 137, "C33": 215, "C44": 117, "C66": 113}, "density_g_per_cm3": 6.62, "hydrostatic_bulk_modulus_GPa": 166, "bulk_modulus_bounds_GPa": [166, 166], "shear_modulus_bounds_GPa": [70.3, 87.3], "universal_anisotropy_index": 1.2, "bulk_over_shear_modulus": 2.1, "young_moduli_along_x_y_z_GPa": [127, 127, 113], "linear_compressibilities_along_x_y_z_per_TPa": [1.9, 1.9, 2.24], "longitudinal_sound_speed_km_per_s": 6.39, "transverse_sound_speed_km_per_s": 3.45, "mean_sound_speed_km_per_s": 3.85, "debye_temperature_K": 484, "minimum_lattice_thermal_conductivity_W_per_m_K": 1.3}, "ground_state": {"method": "r²SCAN", "program": "dft", "energy_above_hull_meV_per_atom": 33, "magnetic_order": "none"}, "notes_on_the_results": {"notes": ["The remaining notes are on the crystal's structure and ground state.", "At its size, the gap in r²SCAN is typically 20 to 40% too narrow, by our tests, and can be under half the real one."]}, "run_times": {"this_property": ["r²SCAN relaxation in a fixed cell for the elastic constants, 4 runs (8 atoms, 432 k-points): from 13 s to 16 s (both of those: 4 steps) on 16 vCPUs, summing to 58 s."]}}